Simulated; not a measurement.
{"formula": "Ca2Rh4InSn3", "space_group": "P-4m2", "property": "plasma frequency and Fermi velocity", "method": {"name": "r²SCAN", "program": "The DFT code and BoltzTraP2 26.3.1", "known_error": "In our tests on 28 metals, its plasma frequencies missed the measured ones by 13% in the median and were mostly too high, most of all in the magnets Fe and FeSn, at 1.7 and 2.6 times the measured."}, "notes": ["BoltzTraP2 interpolated the bands from 252 irreducible k-points. The sums over the Fermi surface are at 300 K, without spin–orbit coupling. The plasma frequency is Drude's, unscreened. All electrons are taken to have one mean free path λ, which isn't calculated. Correlations that make electrons heavier are left out."], "structure": {"cell": {"a": 4.426, "c": 10.863}, "sites": [["Ca", "2g", 0, 0.5, 0.2429], ["Rh", "1a", 0, 0, 0], ["Rh", "1b", 0.5, 0.5, 0], ["Rh", "2g", 0, 0.5, 0.6361], ["In", "1c", 0.5, 0.5, 0.5], ["Sn", "1d", 0, 0, 0.5], ["Sn", "2g", 0, 0.5, 0.8732]], "relaxed_in": "r²SCAN", "starting_structure": "a calculated one from the Alexandria database"}, "values": {"plasma_frequency_eV": 3.86, "rms_fermi_velocity_1e5_m_per_s": 5.12, "resistivity_times_mean_free_path_1e-16_ohm_m2": 18.0, "lowest_plasma_frequency_eV": 3.37, "highest_plasma_frequency_eV": 4.08, "resistivity_times_mean_free_path_along_best_axis_1e-16_ohm_m2": 15.6, "resistivity_times_mean_free_path_along_worst_axis_1e-16_ohm_m2": 25.9}, "ground_state": {"method": "r²SCAN", "program": "dft", "energy_above_hull_meV_per_atom": 10, "magnetic_order": "none"}, "notes_on_the_results": {"notes": ["The plasma frequency is 4.08 eV in the ab plane and 3.37 along c, with a root mean square of 3.86. On their own k-mesh, these sums have 0.46 states per eV and atom at the Fermi level.", "The resistivity times λ is 15.6 × 10⁻¹⁶ Ω m² in the ab plane and 25.9 along c, with a harmonic mean of 18.0."]}, "run_times": {"this_property": ["r²SCAN single point with band energies (10 atoms, 200 k-points, bands at 50 k-points): 31 s on 4 vCPUs (AMD EPYC).", "r²SCAN single point with band energies, 4 runs (10 atoms, 200 k-points): from 14 s (bands at 105 k-points) to 36 s (bands at 320 k-points) on 16 vCPUs (AMD EPYC), summing to 1.8 min.", "BoltzTraP2, band interpolation and Boltzmann transport, 3 runs (10 atoms, 9 bands): from 7 s (105 irreducible k-points) to 8 s (50 irreducible k-points) on 4 vCPUs (Intel Xeon), summing to 22 s.", "Together these used 33 vCPU-minutes."]}}